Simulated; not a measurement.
{"formula": "KAg2PS4", "space_group": "I-42m", "property": "an insulator's quasiparticle gap, as photoemission measures it", "method": {"name": "a repeat of G₀W₀, starting from the crystal as relaxed in r²SCAN", "program": "VASP 6.6.1", "settings": {"start": "r²SCAN"}, "as_run": ["G₀W₀ was repeated only on a coarser k-mesh and with the smaller bases, with no estimate of the repeat's own error. The corrections for finer meshes and for the largest basis are our DFT code's in both results, and are unchecked."], "by_quantity": ["band gap, least direct gap: G₀W₀ from r²SCAN"], "the_first_calculation_in_general": "One step of many-body perturbation theory corrects a starting functional's band edges for screened exchange and correlation. Excitons, phonons and spin–orbit coupling, which usually lower absorption edges, are left out. Started from r²SCAN it averaged 0.1 eV above 24 simple solids' measured gaps, and started from HSE06 0.3, scattering by 0.2. From r²SCAN, shallow filled d levels left gaps too narrow, by 1.4 eV in CuCl and 0.5 in ZnO, probably partly because our basis is incomplete. Our DFT code calculates the quasiparticle levels. Our own scripts extrapolate them in plane waves and k-points, interpolate the corrections onto the crystal's denser bands, and for heavy atoms may estimate spin–orbit coupling from its effect in r²SCAN."}, "notes": ["VASP repeated G₀W₀ from r²SCAN on the ground state's structure, with its own PAW files, on 16 k-points. VASP also repeated the runs that extrapolate the basis, up to a cutoff of 165 eV in the screening, on a coarse mesh. The corrections for finer meshes and higher cutoffs are our DFT code's."], "caution": "Some of these results are doubtful; see the notes after them.", "structure": {"cell": {"a": 6.632, "c": 8.247}, "sites": [["K", "2a", 0, 0, 0], ["Ag", "4d", 0, 0.5, 0.25], ["P", "2b", 0, 0, 0.5], ["S", "8i", 0.1813, 0.1813, 0.3601]], "relaxed_in": "r²SCAN", "starting_structure": "a measured one from the Crystallography Open Database"}, "values": {"band_gap_by_G₀W₀_from_r²SCAN_in_eV": 2.53, "least_direct_gap_by_G₀W₀_from_r²SCAN_in_eV": 3.23, "excess_of_the_least_direct_gap_over_the_band_gap_by_G₀W₀_from_r²SCAN_in_eV": 0.7}, "notes_on_the_results": {"notes": ["Band gap by G₀W₀: 2.53 eV with VASP's runs in place of those of our DFT code, against 2.48 from our DFT code alone. The least direct gap is 3.23 eV, against 3.21.", "G₀W₀ was repeated only on a coarser k-mesh and with the smaller bases, with no estimate of the repeat's own error. The corrections for finer meshes and for the largest basis are our DFT code's in both results, and are unchecked."]}, "run_times": {"this_calculation": ["VASP, G₀W₀@r²SCAN quasiparticle energies with their ground state, 4 runs (8 atoms): from 3.1 min (4 k-points, 480 bands, 105 eV screening cutoff) to 6.8 min (16 k-points, 448 bands, 100 eV screening cutoff) on 16 vCPUs, summing to 19 min."]}}